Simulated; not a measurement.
{"formula": "Sr3Ru2Ge7", "space_group": "Cmmm", "property": "orbital make-up of the electronic states", "method": {"name": "r²SCAN, with Löwdin's projections of the states", "program": "our DFT code", "known_error": "In our tests on 61 crystals, our DFT code and VASP agreed within 0.05 eV on a centre and 1 point on a share nine times in ten, but another choice of orbitals often changes a share by 10 to 60% of itself, and typically moves a centre by 0.1 eV, or by 0.3 for an early metal's d and 0.7 for a metal's p."}, "notes": ["Our DFT code projects the states on free atoms' orbitals, made orthogonal by Löwdin's method, and our own script averages over energy, so counts and shares are approximate.", "A shell's centre is the mean energy of the middle 80% of its filled states, over all its element's atoms, and its marks are the means around their 10% and 90% points. Its count includes its share of the bonds, so a formally empty shell has one too.", "Energies are from the Fermi level, and states are counted down to −12 eV, or −17 for Ge 4s and Ge 4p. A shell may have gaps between its marks, so its centre is a mean and needn't be a level. Weight in a distant band can pull a mark far out, and the centre too.", "Densities of states are of both spins, and are converged to about 5%, except beside narrow peaks and in dips. Those at the Fermi level are averaged over about 0.1 eV, so beside a steep edge they take in its tail.", "The rest of the states lies in shells that aren't named, such as most elements' outer s, or in no orbital, as between the atoms. Most metals' empty p shells aren't projected on, so their neighbours' counts and shares take in part of that weight.", "The empty d shell of Sr is projected on for the shares, and not for the counts.", "The d shell of Sr is wide enough to take in part of the neighbours' states, so its weight at the Fermi level can be too high."], "structure": {"cell": {"a": 4.343, "b": 26.228, "c": 4.544}, "sites": [["Sr", "2a", 0, 0, 0], ["Sr", "4j", 0, 0.3167, 0.5], ["Ru", "4i", 0, 0.1268, 0], ["Ge", "2c", 0.5, 0, 0.5], ["Ge", "4i", 0, 0.2201, 0], ["Ge", "4i", 0, 0.4142, 0], ["Ge", "4j", 0, 0.0871, 0.5]], "relaxed_in": "r²SCAN", "starting_structure": "a calculated one from the Alexandria database"}, "values": {"filled_shells": {"Ru 4d": {"electrons_per_atom": 7.6, "centre_eV": -2.39, "lower_mark_eV": -4.6, "upper_mark_eV": -0.7}, "Ge 4s": {"electrons_per_atom": 1.6, "centre_eV": -8.32, "lower_mark_eV": -10.2, "upper_mark_eV": -4.2}, "Ge 4p": {"electrons_per_atom": 2.8, "centre_eV": -2.56, "lower_mark_eV": -6.1, "upper_mark_eV": -0.5}}, "states_at_the_fermi_level_per_eV_per_atom": 0.48, "mean_states_per_eV_per_atom_in_ranges_from_the_fermi_level": {"−1.5 to 0 eV": 0.61, "−0.3 to 0 eV": 0.57, "0 to 0.3 eV": 0.45, "0 to 1.5 eV": 0.43}, "shares_at_the_fermi_level_percent": {"Ge 4p": 46, "Ru 4d": 26, "Sr 4d": 16, "Ge 4s": 8, "the rest": 4}, "states_at_the_fermi_level_per_eV_per_atom_of_its_element": {"Sr 4d": 0.32, "Ru 4d": 0.75, "Ge 4s": 0.065, "Ge 4p": 0.38}}, "ground_state": {"method": "r²SCAN", "program": "our DFT code", "energy_above_hull_meV_per_atom": 139, "magnetic_order": "none"}, "notes_on_the_results": {"notes": ["Within 1.5 eV of the Fermi level the density of states, per eV and atom and averaged over about 0.1 eV, is highest (0.78) at −0.80 eV. Within 1.5 eV of the Fermi level it is lowest (0.26) at the upper end of that range."]}, "run_times": {"this_property": ["Our DFT code, r²SCAN single point with density of states, 2 runs (12 atoms, 8×8×8 k-mesh, 15×15×15 k-mesh for the density of states): 50 s to 1.9 min each on 16 vCPUs.", "Of these, the runs added for the analysis of the shells (methods run: r²SCAN) used 13 vCPU-minutes.", "Of these, the runs added for the analysis of the Fermi level (methods run: r²SCAN) used 31 vCPU-minutes.", "A calculation may also rest on runs that weren't added for it."]}}